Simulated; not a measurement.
{"formula": "Ga7AlP8", "space_group": "F-43m", "property": "phonon spectrum", "method": {"name": "harmonic phonons by finite displacements in r²SCAN", "program": "The DFT code for the forces and phonopy 4.13 for the interpolation, with our own scripts for the force constants and sums", "known_error": "In our tests of r²SCAN on insulators without moments, the highest optical frequency at Γ, without any longitudinal shift, was typically 1.3% from the measured one (91 crystals) and the entropy at 298 K 1.2% (62), with nine in ten within about 6 and 4%, but one soft polar mode was 30% too low."}, "notes": ["The force constants are from frozen waves at 3 distinct wavevectors, on a superlattice that is at least 15 Å across.", "The LO–TO splitting is from Born charges and ε∞ found by perturbation theory with r²SCAN.", "The optical frequencies at Γ are without the shift of the longitudinal modes.", "The sums over the modes are given whether or not the crystal survives to each temperature, and leave out anharmonicity and thermal expansion.", "An instability between the calculated wavevectors could be missed, as could a weak one to a uniform strain.", "The Debye temperature is that of a Debye spectrum with the same mean frequency, and can lie far from the usual one, which rests on the sound waves.", "The dispersion's lines are in the reciprocal axes of the conventional cell, and run from Γ up to the wave that doubles the primitive cell. A point with * is interpolated, which is least sure for the lowest branches, and can make a real mode imaginary. At ζ = 0 the longitudinal modes have their shift for that direction.", "The remaining notes are on the crystal's structure and ground state.", "The gap in r²SCAN is typically 20 to 30% too narrow, by our tests."], "values": {"has_imaginary_modes": false, "highest_frequency_cm-1": 463, "optical_frequencies_at_gamma_cm-1": [83, 83, 83, 85, 85, 90, 90, 90, 108, 108, 108, 122, 122, 122, 233, 241, 241, 241, 277, 277, 277, 353, 353, 353, 354, 354, 355, 355, 355, 356, 356, 356, 357, 357, 357, 366, 366, 369, 369, 369, 369, 377, 436, 436, 436], "highest_longitudinal_frequency_at_gamma_cm-1": 449, "frequencies_at_zone_boundary_cm-1": {"L": [69, 69, 73, 73, 102, 104, 104, 104, 116, 116, 135, 135, 135, 138, 138, 151, 161, 188, 213, 213, 214, 238, 249, 249, 342, 342, 343, 344, 344, 351, 352, 353, 353, 354, 354, 354, 356, 356, 383, 384, 384, 385, 385, 386, 387, 431, 431, 456], "X": [93, 93, 95, 95, 97, 99, 107, 107, 127, 130, 134, 136, 136, 151, 155, 155, 166, 181, 194, 202, 202, 225, 244, 244, 326, 330, 343, 345, 345, 348, 351, 351, 353, 353, 354, 354, 357, 357, 386, 387, 388, 388, 389, 389, 390, 426, 426, 463]}, "dispersion_cm-1": {"(ζ, 0, 0)": {"ζ = 0": [0, 0, 0, 83, 83, 83, 85, 85, 90, 90, 90, 108, 108, 108, 122, 122, 122, 233, 241, 241, 241, 277, 277, 278, 353, 353, 353, 354, 354, 355, 355, 356, 356, 356, 356, 357, 357, 366, 366, 369, 369, 369, 369, 377, 383, 436, 436, 449], "ζ = 1/2*": [56, 56, 90, 91, 92, 95, 95, 106, 106, 108, 112, 115, 115, 117, 135, 135, 137, 217, 221, 224, 224, 255, 262, 262, 337, 340, 347, 348, 348, 353, 353, 354, 354, 355, 355, 356, 356, 358, 376, 380, 380, 380, 381, 382, 390, 431, 431, 456], "ζ = 1": [93, 93, 95, 95, 97, 99, 107, 107, 127, 130, 134, 136, 136, 151, 155, 155, 166, 181, 194, 202, 202, 225, 244, 244, 326, 330, 343, 345, 345, 348, 351, 351, 353, 353, 354, 354, 357, 357, 386, 387, 388, 388, 389, 389, 390, 426, 426, 463]}, "(ζ, ζ, 0)": {"ζ = 0": [0, 0, 0, 83, 83, 83, 85, 85, 90, 90, 90, 108, 108, 108, 122, 122, 122, 233, 241, 241, 241, 277, 277, 278, 353, 353, 353, 354, 354, 355, 355, 356, 356, 356, 356, 357, 357, 366, 366, 369, 369, 369, 369, 377, 383, 436, 436, 449], "ζ = 1/2*": [59, 84, 88, 93, 104, 105, 107, 112, 112, 117, 123, 124, 127, 133, 135, 139, 156, 199, 204, 215, 219, 240, 250, 254, 335, 337, 341, 346, 348, 352, 353, 354, 354, 354, 355, 356, 356, 357, 380, 381, 381, 385, 387, 387, 389, 431, 431, 456], "ζ = 1": [93, 93, 95, 95, 97, 99, 107, 107, 127, 130, 134, 136, 136, 151, 155, 155, 166, 181, 194, 202, 202, 225, 244, 244, 326, 330, 343, 345, 345, 348, 351, 351, 353, 353, 354, 354, 357, 357, 386, 387, 388, 388, 389, 389, 390, 426, 426, 463]}, "(ζ, ζ, ζ)": {"ζ = 0": [0, 0, 0, 83, 83, 83, 85, 85, 90, 90, 90, 108, 108, 108, 122, 122, 122, 233, 241, 241, 241, 277, 277, 278, 353, 353, 353, 354, 354, 355, 355, 356, 356, 356, 356, 357, 357, 366, 366, 369, 369, 369, 369, 377, 383, 436, 436, 449], "ζ = 1/4*": [41, 41, 84, 84, 89, 91, 96, 96, 108, 108, 108, 113, 116, 116, 128, 128, 140, 218, 227, 229, 229, 263, 264, 264, 346, 346, 347, 347, 347, 353, 354, 354, 355, 355, 355, 356, 356, 360, 376, 377, 377, 379, 379, 380, 389, 433, 433, 453], "ζ = 1/2": [69, 69, 73, 73, 102, 104, 104, 104, 116, 116, 135, 135, 135, 138, 138, 151, 161, 188, 213, 213, 214, 238, 249, 249, 342, 342, 343, 344, 344, 351, 352, 353, 353, 354, 354, 354, 356, 356, 383, 384, 384, 385, 385, 386, 387, 431, 431, 456]}}, "density_of_states": {"bin_width_cm-1": 25, "percent_of_modes": [0, 0, 2, 8, 14, 9, 2, 2, 5, 5, 2, 0, 0, 10, 20, 14, 0, 4, 2]}, "mean_frequency_cm-1": 258, "mean_frequency_by_element_cm-1": {"Ga": 180, "Al": 319, "P": 319}, "debye_temperature_of_the_mean_frequency_K": 496, "widest_gap_cm-1": 48, "branch_groups": [{"branches": 24, "range_cm-1": [0, 278], "kinetic_energy_percent": {"Ga": 73, "P": 21}}, {"branches": 21, "range_cm-1": [326, 392], "kinetic_energy_percent": {"P": 83, "Ga": 17}}, {"branches": 2, "range_cm-1": [426, 436], "kinetic_energy_percent": {"Al": 53, "P": 47}}, {"branches": 1, "range_cm-1": [449, 463], "kinetic_energy_percent": {"P": 53, "Al": 46}}], "zero_point_energy_meV_per_atom": 48.0, "vibrational_free_energy_meV_per_atom": {"50 K": 48, "100 K": 46, "200 K": 33, "298 K": 12, "600 K": -94, "1000 K": -291}, "vibrational_entropy_J_per_K_mol_atoms": {"50 K": 1.9, "100 K": 6.8, "200 K": 16.9, "298 K": 24.9, "600 K": 41.0, "1000 K": 53.4}, "isochoric_heat_capacity_J_per_K_mol_atoms": {"50 K": 4.3, "100 K": 10.5, "200 K": 18.4, "298 K": 21.5, "600 K": 24.0, "1000 K": 24.6}, "isochoric_specific_heat_at_298_K_J_per_g_K": 0.451, "mean_on_site_force_constant_N_per_m": {"Ga": 171, "Al": 188, "P": 204}, "rms_displacement_along_one_axis_at_298_K_Å": {"Ga": 0.083, "Al": 0.083, "P": 0.079}, "rms_displacement_along_one_axis_at_0_K_Å": {"Ga": 0.042, "Al": 0.05, "P": 0.046}}, "structure": {"cell": {"a": 10.912}, "sites": [["Ga", "4a", 0, 0, 0], ["Ga", "24g", 0.0001, 0.25, 0.25], ["Al", "4b", 0.5, 0.5, 0.5], ["P", "16e", 0.375, 0.375, 0.375], ["P", "16e", 0.875, 0.875, 0.875]], "relaxed_in": "r²SCAN", "starting_structure": "an ordered model of a disordered alloy, made by putting other elements into a structure from the Materials Project or the Crystallography Open Database and relaxing it with the learned potential PET-OMat"}, "ground_state": {"method": "r²SCAN", "program": "dft", "energy_above_hull_meV_per_atom": 2, "magnetic_order": "none"}, "notes_on_the_results": {"notes": ["The zone's boundary is listed only where a wave doubles the cell. The softest mode there has 73% of its kinetic energy on Ga and 27% on P, and moves the atoms mostly across the wavevector."]}, "run_times": {"this_property": ["r²SCAN single point (16 atoms, 4×4×4 k-mesh): 12 s on 4 vCPUs (AMD EPYC).", "r²SCAN single point, 26 runs: from 9 s (16 atoms, 4×4×4 k-mesh) to 20 s (32 atoms, 32 k-points) on 16 vCPUs (AMD EPYC), summing to 6.9 min.", "r²SCAN DFPT permittivity and Born charges with their ground state (16 atoms, 4×4×4 k-mesh, 4×4×4 k-mesh for the density and further k-points of its own for the field's response): 19 s on 16 vCPUs (AMD EPYC).", "phonopy, phonon spectrum and thermal properties from given force constants (16 atoms): 4 s on 4 vCPUs (Intel Xeon).", "phonopy, phonon density of states from given force constants (16 atoms): 2 s on 4 vCPUs (Intel Xeon).", "phonopy, phonon dispersion from given force constants (16 atoms): 1 s on 4 vCPUs (Intel Xeon).", "Together these used 1.9 vCPU-hours."]}}